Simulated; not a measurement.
{"formula": "Cs2MoCl4F2", "space_group": "C2/m", "property": "refractive index and optical absorption", "method": {"name": "r²SCAN+U+rVV10 by independent particles, moved to HSE06's gap, without excitons, local fields, phonons or spin–orbit coupling", "program": "dft", "known_error": "We have no test on magnets, and in our tests on 54 other crystals with direct gaps over 1.2 eV, it missed the refractive index measured below the gap by 3% on average."}, "notes": ["In a magnet one shift for all transitions is crude, and those within an ion's own shell, which colour many such crystals, are missing.", "The onsets share the error of HSE06's gap. In our one test on a magnet of a 4d or 5d metal HSE06's gap was about 2 eV wider than the measured one, and in 44 magnetic insulators of 3d metals it missed by 0.7 eV on average.", "The remaining notes are on the crystal's structure and ground state.", "r²SCAN+U+rVV10 can choose the wrong magnetic order, or give one to a crystal that really has none."], "caution": "Some of these results are doubtful; see the notes after them.", "structure": {"cell": {"a": 9.839, "b": 10.324, "c": 6.943, "beta": 134.39}, "sites": [["Cs", "4g", 0, 0.2821, 0], ["Mo", "2c", 0, 0, 0.5], ["Cl", "4h", 0, 0.2365, 0.5], ["Cl", "4i", 0.1937, 0, 0.9756], ["F", "4i", 0.2294, 0, 0.5744]], "relaxed_in": "r²SCAN+U+rVV10 (U = 2.7 eV on Mo)", "starting_structure": "a calculated one, made by putting other elements into a structure from the Materials Project or the Crystallography Open Database and relaxing it with the learned potential PET-OMat"}, "values": {"refractive_index_at_long_wavelengths": 1.75, "electronic_permittivity": 3.08, "refractive_index_at_589_nm": 1.8, "refractive_index_at_589_nm_by_polarisation": {"at 9° from a": 1.71, "along b": 1.8, "nearly perpendicular to the ab plane": 1.88}, "birefringence_at_long_wavelengths": 0.128, "birefringence_at_589_nm": 0.163, "abbe_number": null, "onset_of_direct_absorption_at_1_per_μm_eV": 3.5, "onset_above_band_gap_eV": 1.48, "onset_of_direct_absorption_at_10_per_μm_eV": 3.64, "direct_absorption_at_589_nm_per_μm": 0.043, "efficiency_of_an_ideal_solar_cell_0.5_μm_thick_by_direct_absorption_percent": 1.4}, "ground_state": {"method": "r²SCAN+U+rVV10", "program": "dft", "energy_above_hull_meV_per_atom": 14, "magnetic_order": "antiferromagnetic"}, "notes_on_the_results": {"notes": ["Every transition is moved up by 0.26 eV, which makes the least direct gap 2.02 eV, as in HSE06. That is also its band gap.", "The transition across r²SCAN+U+rVV10's least direct gap is forbidden or nearly so: its Kane energy 2|p|²/m is under 0.01 eV. The first transition at that point whose mean Kane energy is 1 eV or more lies 2.91 eV higher.", "Direct absorption that is under 1 per μm, but can still matter in a thick piece, begins at the least direct gap of 2.02 eV.", "Some polarisation reaches 1 per μm at 3.25 eV, and at 3.99 eV all of them do, a spread of 0.73 eV. The first polarisation lies at 65° from c and the last at 4° from a, 66° apart. In between, the strongest absorption falls back to 0.41 per μm, at 3.40 eV.", "Up to 9 eV, the mean ε₂, smoothed by 0.1 eV, has 6 peaks, of which the lowest in energy and the most prominent are 0.72 at 4.0 eV, 2.4 at 5.9 eV, 2.6 at 6.3 eV and 2.0 at 6.9 eV.", "Light of 589 nm lies above the direct gap, so the index there is the real part of a complex one, which we haven't tested and which can change fast with the wavelength. The mean index rises by 0.0353 from 656 to 486 nm, for an Abbe number of 22.6, which doesn't count, since the crystal absorbs at or near those wavelengths.", "Sunlight (AM1.5G) offers 14.1 mA/cm² above the band gap of 2.02 eV, of which a film 500 nm thick on a mirror, with no reflection at its front, absorbs 1.0. With only the radiative loss of a perfect absorber with that gap, a film's efficiency would be 1.4%.", "The remaining notes are on the crystal's structure and ground state.", "The gap in r²SCAN+U+rVV10 may be too narrow, but a U on Mo or W can also open a gap in a crystal that is really a metal."]}, "run_times": {"this_property": ["HSE06 single point with band energies (18 atoms, 18 k-points, bands at 4 k-points, spin-polarised): 83 s on 16 vCPUs (Intel Xeon).", "HSE06 single point with band energies (18 atoms, 18 k-points, bands at 4 k-points, spin-polarised): 43 s on 32 vCPUs (Intel Xeon).", "PBEsol+U single point, 2 runs (18 atoms, 9 k-points, spin-polarised): 12 to 14 s each on 4 vCPUs (Intel Xeon).", "PBEsol+U search for the lowest filling of the orbitals (18 atoms, 9 k-points, spin-polarised, light settings): 2.8 min on 4 vCPUs (Intel Xeon).", "r²SCAN+U+rVV10 single point with independent-particle optics (18 atoms, 72 k-points, 36-point k-mesh for the optics, 174 bands, k·p interpolation between the k-points, spin-polarised): 32 s on 16 vCPUs (AMD EPYC).", "r²SCAN+U+rVV10 single point with independent-particle optics (18 atoms, 72 k-points, 1 k-point for the optics, 43 empty bands, spin-polarised): 1.8 min on 16 vCPUs (Intel Xeon).", "Together these used 95 vCPU-minutes."]}}